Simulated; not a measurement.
{"formula": "PbCuAsS3", "space_group": "Pmn2_1", "property": "the electronic and static permittivities, Born charges and optical vibrations at Γ", "method": {"name": "the dielectric response, starting from the crystal as relaxed in HSEsol", "program": "our DFT code", "run_in": "HSEsol", "by_quantity": ["birefringence: HSEsol, of the electrons alone, at long wavelengths; in size", "refractive index: HSEsol, of the electrons alone, at long wavelengths"], "in_general": "Perturbation theory gives the electronic permittivity and, except in most magnets, the Born charges. Where it can't take the ground state's functional, another stands in. Harmonic vibrations give the ions' part. Against measurements, r²SCAN's electronic permittivity was typically 5% off (HSE06's 2%), at worst 31% high or 66% low, and the top frequency 3%. Across 120 crystals, r²SCAN's static permittivity was typically 4% off below 20, and 21% above. Our DFT code gives the electrons' response and force constants. A repeat uses VASP. Our own scripts take slopes where runs give only forces or Berry phases, impose symmetry and sum rules, find the modes, and apply Gonze and Lee's formulas.", "caveats": ["Our DFT code calculated the response to a field and the vibrations at Γ by perturbation theory in HSEsol, for the relaxed crystal. The force constants come from a coarser k-mesh than usual, and are corrected by the change that r²SCAN shows between the two. The field's k-mesh was a little too coarse. So the response is corrected by two thirds of the change that r²SCAN shows from that mesh to a converged one, since HSE06's electronic permittivity changed by about that share in our tests."]}, "structure": {"cell": {"a": 7.559, "b": 8.02, "c": 8.797}, "sites": [["Pb", "2a", 0, 0.0521, 0], ["Pb", "2a", 0, 0.4202, 0.3069], ["Cu", "4b", 0.24, 0.2261, 0.7312], ["As", "2a", 0, 0.0013, 0.4662], ["As", "2a", 0, 0.5658, 0.8816], ["S", "2a", 0, 0.2494, 0.5828], ["S", "2a", 0, 0.7192, 0.0992], ["S", "4b", 0.2245, 0.0525, 0.3032], ["S", "4b", 0.2276, 0.3955, 0.9431]], "relaxed_in": "HSEsol", "starting_structure": "a measured one from the Crystallography Open Database"}, "values": {"electronic_permittivity": 7.98, "static_permittivity": 18.4, "refractive_index": 2.825, "birefringence": 0.101, "lowest_optical_vibration_at_Γ_in_cm⁻¹": 41, "highest_vibration_at_Γ_without_the_longitudinal_shift_in_cm⁻¹": 390, "highest_vibration_at_Γ_with_the_longitudinal_shift_in_cm⁻¹": 392}, "notes_on_the_results": {"notes": ["Our DFT code calculated the response to a field and the vibrations at Γ by perturbation theory in HSEsol, for the relaxed crystal. The force constants come from a coarser k-mesh than usual, and are corrected by the change that r²SCAN shows between the two. The field's k-mesh was a little too coarse. So the response is corrected by two thirds of the change that r²SCAN shows from that mesh to a converged one, since HSE06's electronic permittivity changed by about that share in our tests. Uncorrected, its mean is 7.88.", "Electronic permittivity ε∞, with the ions held: 8.18 along a, 8.16 along b and 7.61 along c, with a mean of 7.98. Well below the gap and above the vibrations, the mean gives a refractive index of 2.825, and the birefringence is 0.101.", "Born charges in e, as means over directions, with their range over an element's sites: Pb +3.49 to +4.08, Cu +0.50, As +1.83 to +1.90, S −2.30 to −1.60.", "Static permittivity, with the ions free and the cell held: 21.1 along a, 18.8 along b and 15.5 along c, with a mean of 18.4. Of the 10.5 that the ions add to the mean, 2.89 comes from the vibration at 121 cm⁻¹ (kinetic energy 88% S), 1.32 from that at 58 cm⁻¹ (70% Pb, 13% Cu and 10% S) and 1.10 from that at 64 cm⁻¹ (47% Pb, 22% Cu, 19% As and 13% S). The lowest vibration that adds 0.1 or more is at 50 cm⁻¹ (93% Pb), and adds 0.15. The polar vibrations' mean frequency, weighted by what each adds and taken over inverse squares, is 85 cm⁻¹.", "Optical vibrations at Γ, without the longitudinal shift, run from 41 to 390 cm⁻¹, and number 69. The lowest one's kinetic energy is 81% Pb and 10% As, and the highest one's 76% S and 24% As. With the field that a long polar wave brings, the highest frequency in any direction is 392 cm⁻¹."]}, "run_times": {"this_calculation": ["Our DFT code, HSEsol DFPT Γ-point phonons with their ground state (24 atoms, 8 k-points): 96 min on 32 vCPUs (Intel Xeon).", "Our DFT code, r²SCAN DFPT Γ-point phonons with their ground state, 2 runs (24 atoms): 11 min (8 k-points) and 39 min (54 k-points) on 16 vCPUs (AMD EPYC).", "Our DFT code, HSEsol single point (24 atoms, 3×3×3 k-mesh): 5.9 min on 16 vCPUs (AMD EPYC).", "Our DFT code, HSEsol DFPT permittivity and Born charges with their ground state (24 atoms, 3×3×3 k-mesh): 32 min on 32 vCPUs (AMD EPYC).", "Our DFT code, r²SCAN DFPT permittivity and Born charges with their ground state (24 atoms, 3×3×3 k-mesh): 5.4 min on 16 vCPUs (Intel Xeon).", "Our DFT code, r²SCAN DFPT permittivity and Born charges with their ground state (24 atoms, 54 k-points, 360-point k-mesh for the field's response in a reduced basis): 13 min on 32 vCPUs (Intel Xeon).", "Together these used 91 vCPU-hours."]}}